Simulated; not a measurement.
{"formula": "Nb2VSb", "space_group": "Ama2", "property": "orbital make-up of the electronic states", "method": {"name": "r²SCAN, with Löwdin's projections of the states", "program": "our DFT code", "known_error": "In our tests on 61 crystals, our DFT code and VASP agreed within 0.05 eV on a centre and 1 point on a share nine times in ten, but another choice of orbitals often changes a share by 10 to 60% of itself, and typically moves a centre by 0.1 eV, or by 0.3 for an early metal's d and 0.7 for a metal's p."}, "notes": ["Our DFT code projects the states on free atoms' orbitals, made orthogonal by Löwdin's method, and our own script averages over energy, so counts and shares are approximate.", "A shell's centre is the mean energy of the middle 80% of its filled states, over all its element's atoms, and its marks are the means around their 10% and 90% points. Its count includes its share of the bonds, so a formally empty shell has one too.", "Energies are from the Fermi level, and states are counted down to −17 eV. A shell may have gaps between its marks, so its centre is a mean and needn't be a level. Weight in a distant band can pull a mark far out, and the centre too.", "Densities of states are of both spins, and are converged to about 5%, except beside narrow peaks and in dips. Those at the Fermi level are averaged over about 0.1 eV, so beside a steep edge they take in its tail.", "The rest of the states lies in shells that aren't named, such as most elements' outer s, or in no orbital, as between the atoms. Most metals' empty p shells aren't projected on, so their neighbours' counts and shares take in part of that weight.", "These states are calculated without spin–orbit coupling, which would split Sb 5p."], "caution": "The crystal's structure or ground state is in some doubt; see the notes after the results.", "structure": {"cell": {"a": 5.205, "b": 7.274, "c": 7.311}, "sites": [["Nb", "4a", 0, 0, 0], ["Nb", "4b", 0.25, 0.1236, 0.3702], ["V", "4b", 0.25, 0.3714, 0.1196], ["Sb", "4b", 0.25, 0.2413, 0.7458]], "relaxed_in": "r²SCAN", "starting_structure": "a calculated one from the Open Quantum Materials Database"}, "values": {"filled_shells": {"Nb 4d": {"electrons_per_atom": 4.5, "centre_eV": -1.99, "lower_mark_eV": -5.0, "upper_mark_eV": -0.4}, "V 3d": {"electrons_per_atom": 4.0, "centre_eV": -1.31, "lower_mark_eV": -3.5, "upper_mark_eV": -0.3}, "Sb 5s": {"electrons_per_atom": 1.4, "centre_eV": -10.69, "lower_mark_eV": -11.2, "upper_mark_eV": -8.4}, "Sb 5p": {"electrons_per_atom": 3.4, "centre_eV": -4.27, "lower_mark_eV": -5.6, "upper_mark_eV": -1.8}}, "states_at_the_fermi_level_per_eV_per_atom": 0.39, "mean_states_per_eV_per_atom_in_ranges_from_the_fermi_level": {"−1.5 to 0 eV": 1.11, "−0.3 to 0 eV": 0.97, "0 to 0.3 eV": 0.31, "0 to 1.5 eV": 0.57}, "shares_at_the_fermi_level_percent": {"Nb 4d": 48, "V 3d": 45, "Sb 5p": 2, "the rest": 5}, "states_at_the_fermi_level_per_eV_per_atom_of_its_element": {"Nb 4d": 0.38, "V 3d": 0.71, "Sb 5s": 0.004, "Sb 5p": 0.028}}, "ground_state": {"method": "r²SCAN", "program": "our DFT code", "energy_above_hull_meV_per_atom": 46, "magnetic_order": "antiferromagnetic", "kind_of_order_is_decided_in_this_method": false}, "notes_on_the_results": {"notes": ["Within 1.5 eV of the Fermi level the density of states, per eV and atom and averaged over about 0.1 eV, is highest (1.50) at −0.60 eV. It stays above half of that from −1.18 to −0.12 eV. Within 1.5 eV of the Fermi level it is lowest (0.29) at +0.10 eV.", "The remaining notes are on the crystal's structure and ground state.", "The magnetic order is undecided, since the lowest states are too close to rank with confidence. Only some starts reach its moments, and DFT often gives such a metal moments that the real one lacks, so this one's may not be real."]}, "run_times": {"this_property": ["Our DFT code, r²SCAN single point with density of states (8 atoms, 7×7×7 k-mesh, 13×13×13 k-mesh for the density of states, spin-polarised): 2.6 min on 16 vCPUs (AMD EPYC)."]}}